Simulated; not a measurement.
{"formula": "PdAg4Sn", "space_group": "C2/m", "property": "electric field gradients and quadrupole couplings", "method": {"name": "r²SCAN", "program": "our DFT code", "known_error": "In our tests on 74 crystals, 83 quadrupole couplings of various elements lay typically 10% from the measured ones, and within 25% four times in five, though small ones can be far off."}, "notes": ["The gradients are for atoms at rest. Vzz is the tensor's principal value of largest size. A coupling is the size of eQVzz/h, for the isotope's tabulated quadrupole moment Q (Stone, IAEA, INDC(NDS)-0833, 2021). A site's number counts its element's sites in the structure's order.", "Spin–orbit coupling is left out, which can move the gradients at and beside Sn. In our tests it moved some heavy elements' by next to nothing, and Bi's in Bi₂Se₃ by over half.", "The gradient at Pd is what is left of large parts that cancel. In our repeats of gradients over 0.3 × 10²¹ V/m² that passed our other checks, our DFT code's and VASP's sizes differed by over a quarter at 3 of 36 sites of Pd and 12 of 55 of Pt."], "caution": "Some of these results are doubtful; see the notes after them.", "structure": {"cell": {"a": 9.213, "b": 4.352, "c": 5.599, "beta": 109.16}, "sites": [["Pd", "2a", 0, 0, 0], ["Ag", "4i", 0.3305, 0, 0.1625], ["Ag", "4i", 0.3351, 0, 0.6733], ["Sn", "2c", 0, 0, 0.5]], "relaxed_in": "r²SCAN", "starting_structure": "a calculated one from the Alexandria database"}, "values": {"sites": {"Pd": {"Vzz_1e21_V_per_m2": 4.03, "asymmetry": 0.38, "Vzz_axis": "along c (towards a neighbouring Sn)", "isotope": "105Pd", "quadrupole_coupling_size_MHz": 64.4, "highest_NQR_line_MHz": 18.8}, "Ag1": {"Vzz_1e21_V_per_m2": 2.43, "asymmetry": 0.56}, "Ag2": {"Vzz_1e21_V_per_m2": 2.41, "asymmetry": 0.22}, "Sn": {"Vzz_1e21_V_per_m2": -8.38, "asymmetry": 0.09}}}, "ground_state": {"method": "r²SCAN", "program": "our DFT code", "energy_above_hull_meV_per_atom": 98, "magnetic_order": "none"}, "notes_on_the_results": {"notes": ["By Löwdin's projections, Pd's d orbitals hold 9.52 electrons, and dxy + dx²−y² − (dxz + dyz)/2 − dz² is +0.14, with z along the axis of Vzz. These counts move charge from anions to cations, so they compare only between sites with like neighbours, and to about 0.03 electron. A positive imbalance makes Vzz more positive, but uneven p orbitals, which aren't counted, often outweigh it.", "At Ag1, Ag2 and Sn, a coarser mesh of k-points may change the gradient by up to a quarter, or by 0.04 × 10²¹ V/m² where it is small."]}, "run_times": {"this_property": ["Our DFT code, r²SCAN single point with electric field gradients, 2 runs (6 atoms): 18 s (1,755 k-points) and 30 s (3,840 k-points) on 16 vCPUs.", "Our DFT code, r²SCAN single point (6 atoms, 972 k-points): 26 s on 4 vCPUs (AMD EPYC).", "Together these used 15 vCPU-minutes."]}}